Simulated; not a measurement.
{"formula": "LaOCl", "space_group": "P4/nmm", "property": "relaxed structure and ground state", "method": {"name": "PBE", "program": "dft", "in_general": "The crystal is relaxed with density functional theory in a plane-wave PAW code, using PBE, a GGA functional, with spin. DFT starts from a learned potential's guess (PET-MAD or PET-OMat) where that lies near the starting structure, and from the starting structure too where the guess goes far. A few collinear magnetic orders are tried wherever a moment survives, and the relaxation keeps the starting symmetry unless such an order lowers it. All this is at 0 K, for perfectly ordered crystals, without zero-point energy, spin–orbit coupling, a Hubbard U or long-range dispersion forces."}, "values": {"volume_Å3_per_atom": 19.91, "density_g_per_cm3": 5.29, "formation_energy_eV_per_atom": -3.171, "band_gap_eV": 4.07, "least_direct_gap_eV": 4.07, "magnetic_order": "none"}, "structure": {"origin_choice": 2, "cell": {"a": 4.133, "c": 6.993}, "sites": [["La", "2c", 0.25, 0.25, 0.1734], ["O", "2a", 0.75, 0.25, 0], ["Cl", "2c", 0.25, 0.25, 0.6309]], "relaxed_in": "PBE", "starting_structure": "a measured one from the Crystallography Open Database", "before_relaxation": {"space_group": "P4/nmm", "origin_choice": 2, "cell": {"a": 4.12, "c": 6.883}, "sites": [["La", "2c", 0.25, 0.25, 0.1756], ["O", "2a", 0.75, 0.25, 0], ["Cl", "2c", 0.25, 0.25, 0.6299]]}}, "measured": ["Measured at 293 K: a = 4.120 Å and c = 6.883 Å (Maslen et al., Acta Crystallographica B, 1996; COD 2101549). The relaxed volume is 2.2% larger. In the measured cell, the relaxed fractional coordinates put every atom within 0.02 Å of its measured place."], "notes_on_the_results": {"notes": ["Relaxed LaOCl: space group P4/nmm, 6 atoms in the primitive cell, 19.91 Å³ per atom, 5.29 g/cm³", "Neighbours: La has 4 O at 2.40 Å and 5 Cl (1 at 3.20 and 4 at 3.23 Å) [1 more Cl at 3.79 Å]. O has 4 La at 2.40 Å. Cl has 5 La (1 at 3.20 and 4 at 3.23 Å). The shortest La–La distance is 3.80 Å.", "Formation energy: −3.171 eV per atom, from double hcp La (space group P6_3/mmc), O₂ molecules and Cl₂ molecules.", "Magnetism: no moments survive from a start with parallel spins.", "Band gap (PBE): 4.07 eV, direct, at Γ."]}, "run_times": {"this_calculation": ["PBE single point, 2 runs (6 atoms): 3 s (72 k-points, spin-polarised) and 4 s (384 k-points) on 4 vCPUs (AMD EPYC).", "PBE relaxation (6 atoms, 72 k-points, 5 steps): 4 s on 4 vCPUs (AMD EPYC).", "PBE single point with band energies, 2 runs (6 atoms, 72 k-points): 3 s (bands at 3 k-points) and 6 s (bands at 66 k-points) on 4 vCPUs (AMD EPYC).", "Together these used 80 vCPU-seconds."]}}